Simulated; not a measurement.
{"formula": "Tl4PaNp3O12", "space_group": "R-3", "property": "Mössbauer parameters", "of": {"nucleus": "237Np"}, "method": {"name": "r²SCAN", "program": "dft", "known_error": "In our tests its isomer shifts missed 6 measured ones by 6 mm/s on average, of a range of 92."}, "notes": ["The parameters are for atoms at rest. They are calculated with harder PAW data than usual. Velocities are for the γ ray of 59.54 keV. They are calculated without the U, on the structure and in the magnetic order that r²SCAN+U gave. The coupling is eQVzz, for the ground level's tabulated quadrupole moment Q of +3886 mb (Stone, IAEA, INDC(NDS)-0833, 2021).", "The isomer shift is against NpAl₂, from the density at the nucleus by a straight line that is fitted to the measured shifts of 6 sites. So few sites, of which only one is in a metal, make the known error itself unsure. The one of Np(VI) was missed by 16 mm/s when it was left out of the fit. We haven't compared this nucleus's calculated couplings with measured ones.", "Spin–orbit coupling is left out, which can move the gradients at and beside Tl, Pa and Np. In our tests it moved some heavy elements' by next to nothing, and Bi's in Bi₂Se₃ by over half.", "The gradients are those of the magnetic state, whose order, uneven filling of the orbitals or slight distortion can give a site a gradient or an asymmetry that the structure's symmetry forbids.", "The remaining notes are on the crystal's structure and ground state.", "The crystal's structure is within 0.1 Å of space group Im-3.", "Few compounds of Pa have been made, so a missing competing phase is likelier than usual.", "The ground state's moments on neptunium are the spins alone, without the orbital moments that spin–orbit coupling brings. The real moments on neptunium, and their order, may be quite different, or they may vanish.", "With spin–orbit coupling a gap in r²SCAN+U is usually too narrow, so it needn't be nearer the real one than the gap without.", "r²SCAN+U can choose the wrong magnetic order, or give one to a crystal that really has none."], "caution": "The crystal's structure or ground state is in some doubt; see the notes after the results.", "values": {"sites": {"Np": {"isomer_shift_mm_per_s": -33, "quadrupole_coupling_mm_per_s": null}}}, "structure": {"cell": {"a": 12.294, "c": 7.557}, "sites": [["Tl", "3a", 0, 0, 0], ["Tl", "9e", 0.5, 0, 0], ["Pa", "3b", 0, 0, 0.5], ["Np", "9d", 0.5, 0, 0.5], ["O", "18f", 0.0133, 0.257, 0.9878], ["O", "18f", 0.0822, 0.9145, 0.6663]], "relaxed_in": "r²SCAN+U (U = 1 eV on Np)", "starting_structure": "a calculated one from the Alexandria database"}, "ground_state": {"method": "r²SCAN+U", "program": "dft", "energy_above_hull_meV_per_atom": 31, "magnetic_order": "ferromagnetic"}, "notes_on_the_results": {"notes": ["At Np the calculation gives a quadrupole coupling eQVzz of −46.42 mm/s, from Vzz = −23.7 towards a neighbouring O and η = 0.78, with Vzz in 10²¹ V/m².", "No quadrupole coupling is given as a value, since the f shell may be partly filled, and this calculation can't be relied on for which of its orbitals are filled.", "No hyperfine field is given, since at Np it usually comes mostly from the 5f electrons' orbital moment, which needs spin–orbit coupling.", "The remaining notes are on the crystal's structure and ground state.", "The crystal's relaxation began in space group Im-3m with 20 atoms in the primitive cell, and didn't keep that symmetry.", "The electrons with a U may settle in several states, and this is the lowest that a search found in this cell. An order of f orbitals can distort a crystal far more here than it really does."]}, "run_times": {"this_property": ["r²SCAN single point (20 atoms, 3×3×3 k-mesh, spin-polarised): 80 s on 4 vCPUs (Intel Xeon).", "r²SCAN single point (20 atoms, 5×5×5 k-mesh, spin-polarised): 34 s on 16 vCPUs (Intel Xeon).", "r²SCAN single point with electric field gradients (20 atoms, 5×5×5 k-mesh, spin-polarised, 800 eV cutoff): 3.2 min on 16 vCPUs (Intel Xeon).", "Together these used 66 vCPU-minutes."]}}